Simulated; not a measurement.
{"formula": "Sr2P4O12·6H2O", "space_group": "P-1", "property": "spin–orbit splittings at the band edges", "method": {"name": "r²SCAN with spin–orbit coupling", "program": "dft", "known_error": "In our tests on 11 semiconductors with no atom heavier than tellurium, r²SCAN's split-off energies were typically 5% under the measured ones (in Carrier and Wei, arXiv:cond-mat/0403409), while its gaps are usually too narrow, and its spin splittings have had only one test against measurement (Sakano et al., arXiv:1205.3005)."}, "notes": ["The bands, and so the gap, were made self-consistent with spin–orbit coupling, with no atom moved.", "The crystal has an inversion, which with time reversal keeps every level twofold, so no band's spins are split.", "Coordinates of k are in the reciprocal axes of the conventional cell.", "The remaining notes are on the crystal's structure and ground state.", "A real form can lie above another if it is made at high pressure or temperature. DFT can also misrank two forms, as r²SCAN puts rutile above anatase, and hcp Co above bcc.", "The gap in r²SCAN is typically 20 to 30% too narrow, by our tests."], "caution": "The crystal's structure or ground state is in some doubt; see the notes after the results.", "values": {"r²SCAN_gap_without_the_coupling_eV": 6.18, "r²SCAN_gap_with_the_coupling_eV": 6.18, "valence_top_at": "zone-boundary point k = (0.5, −0.5, 0)", "conduction_bottom_at": "Γ", "valence_spin_splitting_meV": 0, "valence_spin_splitting_coefficient_α_eV_Å": 0, "conduction_spin_splitting_meV": 0, "conduction_spin_splitting_coefficient_α_eV_Å": 0}, "structure": {"cell": {"a": 6.619, "b": 7.335, "c": 8.575, "alpha": 102.09, "beta": 109.91, "gamma": 95.34}, "sites": [["Sr", "2i", 0.096, 0.254, 0.1912], ["H", "2i", 0.2308, 0.5107, 0.7409], ["H", "2i", 0.2518, 0.4664, 0.913], ["H", "2i", 0.3411, 0.3264, 0.5716], ["H", "2i", 0.2824, 0.1441, 0.8973], ["H", "2i", 0.3432, 0.5317, 0.5556], ["H", "2i", 0.4772, 0.2958, 0.0415], ["P", "2i", 0.2593, 0.8037, 0.2608], ["P", "2i", 0.3435, 0.9077, 0.6263], ["O", "2i", 0.1393, 0.8974, 0.1274], ["O", "2i", 0.195, 0.9169, 0.7227], ["O", "2i", 0.2018, 0.8875, 0.4274], ["O", "2i", 0.2426, 0.5713, 0.8577], ["O", "2i", 0.2442, 0.4127, 0.5332], ["O", "2i", 0.2354, 0.5951, 0.2239], ["O", "2i", 0.3177, 0.2591, 0.9897], ["O", "2i", 0.4813, 0.1193, 0.6759], ["O", "2i", 0.4946, 0.7677, 0.6383]], "relaxed_in": "r²SCAN", "starting_structure": "a measured one from the Crystallography Open Database"}, "ground_state": {"method": "r²SCAN", "program": "dft", "energy_above_hull_meV_per_atom": 25, "magnetic_order": "none"}, "notes_on_the_results": {"notes": ["Without the coupling, neither edge is a threefold level that lies clear of the other bands, so no split-off energy is given.", "The remaining notes are on the crystal's structure and ground state.", "The crystal lies 25 meV per atom above another structure of this formula, one built by analogy with a form of CaH₆P₂O₉, in space group P-1 too but with its atoms arranged differently."]}, "run_times": {"this_property": ["r²SCAN+SOC single point with band energies (36 atoms, 36 k-points, with a search for the band edges over many further k-points): 37 s on 16 vCPUs (AMD EPYC)."]}}